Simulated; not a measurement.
{"formula": "RbMnSb", "space_group": "P4/nmm", "property": "magnetic ground state among collinear orders", "method": {"name": "r²SCAN+rVV10", "program": "dft", "known_error": "On insulators without a U in our tests, it told rightly whether a magnet has a net moment or is an antiferromagnet in 124 of 135, missed measured ordered moments by 0.4 μB on average, and gave an order to 9 of 22 that really have none. Its competing phases and elements may have used one too. Put on one zero, their energies agreed within 0.13 meV per atom in nine of ten, but about one magnetic run in fifty ended in another state."}, "notes": ["The moments are spins alone, and a site's is that within a sphere whose radius is about 0.4 of its atom's shortest bond.", "The values with spin–orbit coupling rest on a further run, with no atom moved and the spins started along c. All the others leave it out.", "Without a U, the gap in r²SCAN+rVV10 of a compound with moments on an open d shell can be several times too narrow.", "With spin–orbit coupling a gap in r²SCAN+rVV10 is usually too narrow, so it needn't be nearer the real one than the gap without."], "caution": "Some of these results are doubtful; see the notes after them.", "values": {"magnetic_order": "antiferromagnetic", "kind_of_order_is_decided_in_this_method": true, "net_moment_μB_per_formula_unit": 0.0, "site_moments_μB": {"Mn": [4.28, -4.28]}, "with_spin_orbit": {"sizes_of_spin_moments_μB": {"Mn": 4.27}}, "without_it_on_the_same_k_points": {"sizes_of_spin_moments_μB": {"Mn": 4.27}}, "list_of_orders": [{"order": "the ground state's order (spins opposed in all of the Mn–Mn pairs at 3.38 Å, none at 4.78 Å and all at 8.41 Å)", "energy_meV_per_magnetic_atom": -239}, {"order": "spins opposed in all of the Mn–Mn pairs at 3.38 Å, none at 4.78 Å and none at 8.41 Å", "energy_meV_per_magnetic_atom": -239}, {"order": "spins opposed in half of the Mn–Mn pairs at 3.38 Å, all at 4.78 Å and all at 8.41 Å", "energy_meV_per_magnetic_atom": -178}, {"order": "spins opposed in half of the Mn–Mn pairs at 3.38 Å, all at 4.78 Å and none at 8.41 Å", "energy_meV_per_magnetic_atom": -177}, {"order": "parallel spins", "energy_meV_per_magnetic_atom": 0}]}, "structure": {"origin_choice": 2, "cell": {"a": 4.694, "c": 8.447}, "sites": [["Rb", "2c", 0.25, 0.25, 0.3524], ["Mn", "2a", 0.75, 0.25, 0], ["Sb", "2c", 0.25, 0.25, 0.8187]], "relaxed_in": "r²SCAN+rVV10", "starting_structure": "a measured one from the Crystallography Open Database"}, "measured": ["The measured ordered moment of its Mn atoms is 4.22 μB, at 9.9 K, by neutron diffraction (quoted by Schucht et al., Zeitschrift für anorganische und allgemeine Chemie, 1999). The order that was measured isn't listed here, so this moment says nothing for or against the calculated order.", "An ordered moment that is measured by neutrons includes the orbital part, and in an antiferromagnet is lowered by zero-point fluctuations of the spins, while a calculated one is the spin within a sphere."], "ground_state": {"method": "r²SCAN+rVV10", "program": "dft", "energy_above_hull_meV_per_atom": 0}, "notes_on_the_results": {"notes": ["By their coarse meshes of k-points, the list's energies can be several meV off.", "Spins are opposed in all of the Mn–Mn pairs at 3.32 Å and in none at 4.69 Å.", "This is the lowest state found from eight collinear starts. The list's distances and energies, per Mn, are from rougher runs with fewer k-points, on the structure relaxed from parallel spins. With the two compared states relaxed and with the full k-points, this state lies 258 meV per Mn below parallel spins. The list leaves out further states, from −152 up. In the list, the state at 0 is a metal."]}}